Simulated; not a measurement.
{"formula": "Ca6IrTe2", "space_group": "P-62m", "property": "plasma frequency and Fermi velocity", "method": {"name": "r²SCAN+rVV10", "program": "The DFT code and BoltzTraP2 26.3.1", "known_error": "In our tests on 28 metals, its plasma frequencies missed the measured ones by 13% in the median and were mostly too high, most of all in the magnets Fe and FeSn, at 1.7 and 2.6 times the measured."}, "notes": ["BoltzTraP2 interpolated the bands from 176 irreducible k-points. The sums over the Fermi surface are at 300 K, without spin–orbit coupling. The plasma frequency is Drude's, unscreened. All electrons are taken to have one mean free path λ, which isn't calculated. Correlations that make electrons heavier are left out."], "structure": {"cell": {"a": 8.255, "c": 4.473}, "sites": [["Ca", "3f", 0.3896, 0, 0], ["Ca", "3g", 0.7647, 0, 0.5], ["Ir", "1a", 0, 0, 0], ["Te", "2d", "1/3", "2/3", 0.5]], "relaxed_in": "r²SCAN+rVV10", "starting_structure": "a calculated one from the Alexandria database"}, "values": {"plasma_frequency_eV": 1.5, "rms_fermi_velocity_1e5_m_per_s": 3.18, "resistivity_times_mean_free_path_1e-16_ohm_m2": 76.6, "lowest_plasma_frequency_eV": 0.98, "highest_plasma_frequency_eV": 2.19, "resistivity_times_mean_free_path_along_best_axis_1e-16_ohm_m2": 42.4, "resistivity_times_mean_free_path_along_worst_axis_1e-16_ohm_m2": 129}, "ground_state": {"method": "r²SCAN+rVV10", "program": "dft", "energy_above_hull_meV_per_atom": 87, "magnetic_order": "none"}, "notes_on_the_results": {"notes": ["The plasma frequency is 0.98 eV in the ab plane and 2.19 along c, with a root mean square of 1.50. On their own k-mesh, these sums have 0.25 states per eV and atom at the Fermi level.", "The resistivity times λ is 129 × 10⁻¹⁶ Ω m² in the ab plane and 42.4 along c, with a harmonic mean of 76.6."]}, "run_times": {"this_property": ["r²SCAN+rVV10 single point with band energies, 5 runs (9 atoms, 225 k-points): from 6 s (bands at 42 k-points) to 25 s (bands at 320 k-points) on 16 vCPUs (AMD EPYC), summing to 69 s.", "BoltzTraP2, band interpolation and Boltzmann transport, 3 runs (9 atoms, 5 bands): from 3 s (42 irreducible k-points) to 4 s (176 irreducible k-points) on 4 vCPUs (AMD EPYC), summing to 10 s.", "Together these used 19 vCPU-minutes."]}}